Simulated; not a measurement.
{"material": "P6₃/mmc Ti₂AlN(0001) on Pm-3m BaMoO₃(111)", "family": "joints between two conductors", "design": {"substrate": "BaMoO3", "film": "Ti2AlN", "fit": 1}, "method": "One abrupt interface between two stoichiometric slabs in vacuum, at 0 K, with the film strained to the substrate. Indices are on the axes of each space group's standard setting. Each crystal was relaxed beforehand in r²SCAN+rVV10 in VASP. The learned potential PET-MAD ranked its faces and endings, and with D3 chose the arrangement, and but for magnetic metals and some other magnets set the film's thinning and inner displacements and each slab's far face, which DFT holds as they are. r²SCAN+rVV10 in our DFT code (PAW, 480 eV, dipole correction) relaxed up to 6 Å on each side of the interface, and the same atoms of each slab alone, for up to three pairs of endings. The values are those of the pair with the highest work of separation less the cost of its two cuts, which is the potential's less what the bare slabs gain in DFT.", "check_against_measurements": {"summary": "The works were compared with published values for 30 pairs. The 6 pairs of solid elements, whose values rest on estimated surface energies, were 0.27 J/m² off (root mean square), but the 24 of a metal on a carbide, nitride or boride, mostly measured as liquid drops and then raised by 28% (the median by which the solid metals' calculated surface energies exceed their liquids' measured surface tensions), were 1.3 J/m² too high on average, and their differences hardly beat predicting none (1.15 against 1.26 J/m²). The work functions of 41 faces, nearly all of elements, were 0.31 eV off, and 0.11 eV too low on average. Works between other compounds, and the distance, are unchecked. About a fifth of the library was added after this comparison: most of its magnets, ordered alloys and semimetals, every crystal of over 24 atoms, and those with Pr, Nd or a noble gas.", "properties": {"work of separation": {"bar": "missed, with an error in a change of 1.18 J/m², against a bar of 0.45 and 1.44 for predicting no change", "least_change_taken_as_resolved": "1.45 J/m²"}, "contact potential": {"bar": "missed, with an error in a change of 0.41 eV, against a bar of 0.30 and 0.82 for predicting no change", "least_change_taken_as_resolved": "0.45 eV"}}}, "warnings": ["Nothing tests how far the two crystals would react in time, or whether this interface could be grown. Other faces, endings or oxygen contents can give very different values."], "substrate": {"formula": "BaMoO3", "space_group": "Pm-3m", "lattice_lengths_A": [4.03, 4.03, 4.03], "face": "(111)", "cells_in_the_ending": 1, "outer_planes_before_relaxing": "Mo, BaO₃ at 1.2 Å, Mo at 2.3 Å", "on_the_relaxed_bare_face": "each element's outermost atom lies at a depth of 0.0 Å for Mo, 0.6 Å for O and 0.9 Å for Ba", "bare_work_function_eV": 4.0}, "film": {"formula": "Ti2AlN", "space_group": "P6_3/mmc", "lattice_lengths_A": [2.975, 2.975, 13.605], "face": "(0001)", "cells_in_the_ending": 1, "outer_planes_before_relaxing": "Ti, N at 1.2 Å, Ti at 2.3 Å", "on_the_relaxed_bare_face": "each element's outermost atom lies at a depth of 0.0 Å for Ti, 1.2 Å for N and 4.7 Å for Al", "note": "The lattice lengths are the unstrained crystal's, and the bare levels the strained film's.", "bare_work_function_eV": 4.97}, "fit": "4 cells of Ti₂AlN(0001) on 1 of BaMoO₃(111), with [2-1-10] along [10-1], in 28.1 Å² and 57 atoms; the film is strained by −4.2% and −4.2% in the plane and +2.5% along its normal", "values": {"work_of_separation_J_per_m2": 3.34, "shortest_distance_across_A": 2.72, "contact_potential_eV": 0.97}, "standard_errors": {}, "definitions": {"work_of_separation_J_per_m2": "The energy to part the interface into two relaxed slabs, with the film still strained.", "shortest_distance_across_A": "The shortest distance between an atom of the substrate and one of the film.", "contact_potential_eV": "The film's work function less the substrate's, on the bare faces that join."}, "search": ["the learned potential PET-MAD, with D3's dispersion, relaxed 64 placings of 4 pairs of endings, and has a work of separation of 3.48 J/m² for this one", "BaMoO₃ ends, before relaxing and in one cell of its face, in Mo, BaO₃ at 1.2 Å, Mo at 2.3 Å", "Ti₂AlN ends, before relaxing and in one cell of its face, in Ti, N at 1.2 Å, Ti at 2.3 Å"], "other_endings": ["in the same DFT with BaMoO₃ ending in BaO₃, Mo at 1.2 Å, BaO₃ at 2.3 Å, which ranks 0.62 J/m² behind: contact potential +2.81 eV and work of separation 2.71 J/m², with a bare work function of 2.16 eV for BaMoO₃ and Ti–O nearest across (its joined cell's furthest atom, of O, moved 0.63 Å)", "in the same DFT with Ti₂AlN ending in Al, Ti at 2.2 Å, which ranks 1.03 J/m² behind: contact potential +0.06 eV and work of separation 2.36 J/m², with a bare work function of 4.05 eV for Ti₂AlN and Al–Mo nearest across (its joined cell's furthest atom, of Mo, moved 0.15 Å)"], "bonding": "shortest distance across 2.72 Å (Ti–Mo, the film's atom first); contacts within 1.17 times their covalent radii and 0.7 Å of both atoms' shortest: Ti–Mo 10.7 per nm² at 2.72–2.74 Å, Ti–Ba 3.6 per nm² at 3.32 Å", "structure": {"cell_A": [[5.699, 0.0, 0.0], [-2.85, 4.936, 0.0], [0.0, 0.0, 38.4]], "symbols": "Ba O O O Mo Ba O O O Mo Ba O O O Mo Ba O O O Mo Ba O O O Mo Al Ti N Ti Al Ti N Ti Al Ti N Ti Al Ti N Ti Al Ti N Ti Al Ti N Ti Al Ti N Ti Al Ti N Ti", "substrate_atoms": 25, "positions_from_the_learned_potential_A": [[2.85, 1.65, 7.11], [-1.49, 4.15, 7.27], [0.0, 1.57, 7.26], [1.49, 4.15, 7.27], [5.7, 0.0, 8.14], [-0.0, 3.29, 9.38], [4.26, 0.83, 9.47], [2.85, 3.27, 9.48], [1.44, 0.83, 9.48], [2.85, 1.65, 10.64], [-0.0, 0.0, 11.77], [1.42, 2.47, 11.77], [2.85, 0.0, 11.77], [4.27, 2.47, 11.77], [-0.0, 3.29, 12.93], [2.85, 1.64, 14.08], [-1.42, 4.11, 14.09], [0.0, 1.65, 14.1], [1.42, 4.11, 14.1], [2.85, 4.93, 15.33], [0.0, 3.28, 16.45], [4.31, 0.79, 16.4], [2.85, 3.33, 16.4], [1.4, 0.8, 16.39], [2.85, 1.64, 17.49], [2.88, 1.66, 31.29], [1.46, 0.84, 29.03], [1.45, 2.49, 27.82], [2.88, 1.67, 26.62], [1.46, 0.84, 24.37], [2.88, 1.67, 22.13], [1.46, 2.49, 20.93], [1.46, 0.85, 19.72], [0.03, 1.66, 31.29], [4.31, 0.84, 29.03], [-1.4, 2.49, 27.82], [0.03, 1.67, 26.62], [4.3, 0.84, 24.37], [0.03, 1.67, 22.12], [-1.4, 2.49, 20.93], [4.3, 0.85, 19.72], [1.45, 4.13, 31.29], [0.03, 3.31, 29.03], [2.88, 0.02, 27.82], [1.45, 4.13, 26.62], [0.03, 3.31, 24.37], [1.45, 4.13, 22.12], [2.88, 0.03, 20.93], [0.03, 3.31, 19.7], [-1.39, 4.13, 31.29], [2.88, 3.31, 29.03], [0.03, 0.02, 27.82], [-1.4, 4.13, 26.62], [2.88, 3.31, 24.37], [-1.39, 4.13, 22.12], [0.03, 0.02, 20.95], [2.88, 3.3, 19.71]], "relaxed_positions_A": [[2.85, 1.65, 7.11], [-1.49, 4.15, 7.27], [0.0, 1.57, 7.26], [1.49, 4.15, 7.27], [5.7, 0.0, 8.14], [-0.0, 3.29, 9.38], [4.26, 0.83, 9.47], [2.85, 3.27, 9.48], [1.44, 0.83, 9.48], [2.85, 1.65, 10.64], [0.0, 0.0, 11.77], [1.42, 2.47, 11.77], [2.85, 0.0, 11.77], [4.27, 2.47, 11.77], [-0.0, 3.29, 12.9], [2.85, 1.65, 14.08], [-1.42, 4.11, 14.08], [-0.0, 1.65, 14.09], [1.42, 4.11, 14.09], [2.85, 4.94, 15.33], [-0.0, 3.3, 16.4], [4.32, 0.8, 16.41], [2.85, 3.34, 16.4], [1.39, 0.81, 16.39], [2.85, 1.65, 17.49], [2.87, 1.65, 31.3], [1.45, 0.83, 29.04], [1.45, 2.48, 27.83], [2.87, 1.66, 26.63], [1.45, 0.84, 24.38], [2.88, 1.66, 22.11], [1.45, 2.48, 20.91], [1.48, 0.84, 19.69], [0.02, 1.65, 31.3], [4.3, 0.83, 29.04], [-1.4, 2.48, 27.83], [0.02, 1.66, 26.63], [4.3, 0.84, 24.38], [0.03, 1.65, 22.1], [-1.4, 2.48, 20.91], [4.28, 0.85, 19.68], [1.45, 4.12, 31.3], [0.02, 3.3, 29.04], [2.87, 0.01, 27.83], [1.45, 4.13, 26.63], [0.02, 3.3, 24.38], [1.46, 4.13, 22.1], [2.88, 0.01, 20.91], [0.03, 3.3, 19.73], [-1.4, 4.12, 31.3], [2.87, 3.3, 29.04], [0.02, 0.01, 27.83], [-1.4, 4.13, 26.63], [2.87, 3.3, 24.38], [-1.4, 4.13, 22.1], [0.03, 0.01, 20.89], [2.88, 3.27, 19.69]], "largest_force_eV_per_A": 0.01}, "run_times": ["structure search with the learned potential PET-MAD and D3 (57 atoms): 167 s on 16 vCPUs (AMD EPYC).", "r²SCAN+rVV10 relaxation of a slab in our DFT code, 7 runs (25 to 57 atoms): 32 to 232 s each on 16 vCPUs (AMD EPYC, Intel Xeon).", "r²SCAN+rVV10 single point of a slab in our DFT code, 7 runs (25 to 57 atoms): 47 to 260 s each on 16 vCPUs (Intel Xeon)."]}